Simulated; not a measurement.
{"title": "First ligand exchange, on hydroxylated monoclinic ZrO₂(-111), with 4.5 bridging OH per nm²: ZrBr₄ binds at O–H and loses Br as HBr", "sort": "first ligand exchange", "process": "Steps of this sort occur in a precursor's half-cycle of atomic layer deposition. These molecules and this surface are one of many combinations that were calculated for comparison, and need not be a working process.", "equation": "O–H* + ZrBr₄ → O–ZrBr₃* + HBr", "notation": "A star marks what is bound to the surface.", "surface": "hydroxylated monoclinic ZrO₂(-111), with 4.5 bridging OH per nm²", "molecules": ["ZrBr₄, zirconium tetrabromide", "HBr, hydrogen bromide"], "series": [{"series": "on several surfaces: ZrBr₄ binds at X–H and loses Br as HBr", "what_changes": "the surface", "here": "hydroxylated monoclinic ZrO₂(-111), with 4.5 bridging OH per nm²"}, {"series": "on hydroxylated monoclinic ZrO₂(-111), with 4.5 bridging OH per nm²: ZrL₄ binds at O–H and loses L as HL", "what_changes": "the ligand L", "here": "Br"}, {"series": "on hydroxylated monoclinic ZrO₂(-111), with 4.5 bridging OH per nm²: ZrBr₄ loses one Br after another, the first as it arrives from the gas", "what_changes": "the number of ligands already lost", "here": 0}], "method": {"slab": "The slab was cut from the bulk crystal, with 3 trilayers, of which the lowest is held. Water was split on it, at places that were sought with the learned potential PET-MAD and ranked in r²SCAN+rVV10. Its back has the same ending, which is held too. The cell has r²SCAN+rVV10's own lattice constants. Every OH bridges two Zr, whereas half of those on the like face of HfO₂ are terminal, so the two differ in their sites as well as their cation. For this record DFT relaxed all but the 45 held atoms of the slab's 126 (Zr₃₆H₁₂O₇₈), in a periodic cell of 11.97 by 12.18 Å at 114° (1.33 nm²) that is 27.5 Å high.", "dft": "Plane-wave PAW DFT in our DFT code, with a cutoff of 540 eV (around which the plane waves fade out), the Γ point alone, Gaussian smearing of 0.01 eV and a dipole correction. Each gas is one molecule in a box, at the same cutoff. Structures were converged on r²SCAN+rVV10's own forces, to 0.03 eV/Å unless a doubt says otherwise, by our optimiser, in which a learned potential only chooses the next point. Each energy is then a single point with a search for lower electronic states, magnetic ones included. The values in HSE06-D3(BJ), rev-vdW-DF2, RPBE and ωB97M-V are such single points on r²SCAN+rVV10's structures, and not those methods' own minima or saddles. RPBE has no dispersion term, so can put a state that dispersion binds, as it does a large adsorbed molecule, far too high.", "search": "Paths were searched with the potential PET-MAD (PET-MAD-S 1.6, learned from r²SCAN without spin), with D3(BJ) added. From 22 choices of reacting atoms it relaxed 201 poses with the bonds half made, tried to climb from 34 of them to saddles, and drove the bonds from 20 other starts, and found 16 paths, repeats included. The choices were of these sorts: at an OH bonded to two Zr, with that group's own hydrogen; at an O atom bonded to three Zr, with the proton of a neighbour, an OH bonded to two Zr; at an OH bonded to two Zr, with that group's own hydrogen, from a start that also touches an O atom bonded to three Zr. A second learned potential made 159 further searches for saddles and relaxed 200 poses of the adsorbed gas. 8 of the lowest paths were then tried in DFT. The record gives one that runs downhill from the gas if there is one, and otherwise the lowest, preferring those without side reactions. Each saddle has a negative curvature in DFT, and was followed down on both sides. A lower path, or another reaction altogether, may exist. Any barrier between the gas and the path's start wasn't searched for in DFT.", "zero_point_terms": "They are harmonic, from the vibrations of 12 atoms at and around the reacting bonds, with all the others held. Each is for r²SCAN+rVV10's own states, and needn't suit a method whose value is between others.", "warnings": "The optimiser's points go through the program's interface for dynamics, which can warn of a trajectory's energy whenever the search jumps to an unrelated structure. A real change of electronic state at a given structure shows against its single point, and is then listed as a doubt."}, "known_errors": ["This sort of step missed our check against measurements. Against 4 measured apparent activation energies, of silanes with silica's OH and of water with Al–CH₃, with zero-point terms added, r²SCAN+rVV10 was off by 0.27 eV on average (31% of their mean size), and too low in 2. On the same structures the error was 0.26 eV (30%) in HSE06-D3(BJ), 0.28 eV (33%) in rev-vdW-DF2, 0.48 eV (56%) in RPBE. Of 5 differences over 0.3 eV between those cases, r²SCAN+rVV10 had the right sign in 3, and was off by 0.45 eV (55%) on average. One reference was measured in supercritical CO₂, and one is our slope through two measured rates. No barrier of a metal precursor, or on a nitride, was checked. As a rough test of energies, one molecule's ligand exchanges in r²SCAN+rVV10 released this share of a whole cycle's measured heat, which includes the film's condensation: 72% for Al₂O₃.", "In 97 random steps of this kind, searched with one potential, a second search with twice the tries found a path more than 0.1 eV lower, or one with no barrier, in 16, where barriers averaged 0.9 eV. Three slower ones hadn't ended, and neither search can find a mechanism that wasn't among its routes.", "On our structures, mostly of non-metals, VASP's single points repeated 133 of r²SCAN+rVV10's barriers to 0.008 eV on average (1% of their mean size), and 159 reaction energies to 0.012 eV (1%). A finer k-mesh moved such values by under 0.01 eV on average (under 1%), and by 0.17 eV at most.", "Energies are electronic ones, extrapolated to no smearing, with no zero-point, thermal or entropy terms and no spin–orbit coupling. They hold for this slab and coverage, and the slab's size wasn't varied for this case."], "reacting_bonds": {"site_and_mechanism": "at an O atom bonded to three Zr, with the proton of a neighbour, an OH bonded to two Zr", "bonds_to_form": ["H121–Br128", "Zr127–O110"], "bonds_to_break": ["O115–H121"], "bonds_free_to_break_or_stay": ["Zr127–Br128"]}, "outcome": "4 saddles were found on the path. The path's largest rise is from intermediate 4 to the products apart.", "values": [{"quantity": "barrier", "definition": "The energy of saddle 3 less that of intermediate 2. It's the path's largest rise from a minimum to a later saddle. In HSE06-D3(BJ), another of the path's saddles or minima gives a larger value, which is the one given.", "eV": {"r²SCAN+rVV10": 0.79, "HSE06-D3(BJ)": 0.8, "rev-vdW-DF2": 0.7, "RPBE": 0.69, "ωB97M-V": 0.91}, "agreement": "The slab's 4 methods with dispersion span 0.21 eV, or 27% of r²SCAN+rVV10's value.", "zero_point_term_to_add_eV": {"r²SCAN+rVV10": -0.03}}, {"quantity": "saddle's energy from the gas", "definition": "The energy of saddle 3 less that of the reactants apart. It's negative where the saddle lies below the gas's level.", "eV": {"r²SCAN+rVV10": -2.33, "HSE06-D3(BJ)": -2.88, "rev-vdW-DF2": -1.9, "RPBE": -0.04, "ωB97M-V": -2.51}, "agreement": "The slab's 4 methods with dispersion agree on the sign, and span 0.98 eV, or 42% of r²SCAN+rVV10's value. RPBE, without dispersion, has the same sign as r²SCAN+rVV10.", "zero_point_term_to_add_eV": {"r²SCAN+rVV10": 0.01}}, {"quantity": "reverse barrier, out of an earlier well", "definition": "The energy of saddle 3 less that of intermediate 4. It's the largest such rise on the way back from the path's end. Intermediate 4 comes before the step's own change is complete, and from the path's end back to it the largest rise is only 0.08 eV in r²SCAN+rVV10.", "eV": {"r²SCAN+rVV10": 1.0, "HSE06-D3(BJ)": 1.05, "rev-vdW-DF2": 0.9, "RPBE": 0.74, "ωB97M-V": 1.13}, "agreement": "The slab's 4 methods with dispersion span 0.23 eV, or 23% of r²SCAN+rVV10's value.", "zero_point_term_to_add_eV": {"r²SCAN+rVV10": -0.05}}, {"quantity": "largest rise", "definition": "Each method's own largest rise from one state to a later one, between the reactants and the products, among the states that it calculated. In r²SCAN+rVV10 it's from intermediate 4 to the products apart.", "eV": {"r²SCAN+rVV10": 1.4, "HSE06-D3(BJ)": 1.51, "rev-vdW-DF2": 1.19, "RPBE": 0.69, "ωB97M-V": 1.42}, "agreement": "The slab's 4 methods with dispersion span 0.32 eV, or 23% of r²SCAN+rVV10's value.", "zero_point_term_to_add_eV": {"r²SCAN+rVV10": -0.17}}, {"quantity": "adsorption energy", "definition": "The energy of intermediate 2 less that of the reactants apart. It's negative where the gas binds. The value includes a change of the surface's own, in which Zr103–O119 and Zr105–O118 parted. Only places near the reacting sites were searched.", "eV": {"r²SCAN+rVV10": -3.12, "HSE06-D3(BJ)": -3.63, "rev-vdW-DF2": -2.6, "RPBE": -0.73, "ωB97M-V": -3.43}, "agreement": "The slab's 4 methods with dispersion agree on the sign, and span 1.03 eV, or 33% of r²SCAN+rVV10's value. RPBE, without dispersion, has the same sign as r²SCAN+rVV10.", "zero_point_term_to_add_eV": {"r²SCAN+rVV10": 0.03}}, {"quantity": "reaction energy", "definition": "The energy of the products apart less that of the reactants apart. It's negative where the step releases energy. The surface after was relaxed from this path's end, and may not be in its lowest form.", "eV": {"r²SCAN+rVV10": -1.94, "HSE06-D3(BJ)": -2.42, "rev-vdW-DF2": -1.62, "RPBE": -0.21, "ωB97M-V": -2.23}, "agreement": "The slab's 4 methods with dispersion agree on the sign, and span 0.80 eV, or 41% of r²SCAN+rVV10's value. RPBE, without dispersion, has the same sign as r²SCAN+rVV10.", "zero_point_term_to_add_eV": {"r²SCAN+rVV10": -0.11}}, {"quantity": "reaction energy before anything leaves", "definition": "The energy of the path's end less that of the reactants apart.", "eV": {"r²SCAN+rVV10": -2.66, "HSE06-D3(BJ)": -3.21, "rev-vdW-DF2": -2.26, "RPBE": -0.31, "ωB97M-V": -2.92}, "agreement": "The slab's 4 methods with dispersion agree on the sign, and span 0.95 eV, or 36% of r²SCAN+rVV10's value. RPBE, without dispersion, has the same sign as r²SCAN+rVV10.", "zero_point_term_to_add_eV": {"r²SCAN+rVV10": -0.08}}, {"quantity": "desorption energy of what leaves", "definition": "The energy of the products apart less that of the path's end. It includes the surface's relaxation afterwards, and no barrier to it was searched for.", "eV": {"r²SCAN+rVV10": 0.73, "HSE06-D3(BJ)": 0.79, "rev-vdW-DF2": 0.64, "RPBE": 0.09, "ωB97M-V": 0.69}, "agreement": "The slab's 4 methods with dispersion agree on the sign, and span 0.15 eV, or 21% of r²SCAN+rVV10's value. RPBE, without dispersion, has the same sign as r²SCAN+rVV10.", "zero_point_term_to_add_eV": {"r²SCAN+rVV10": -0.04}}], "rate_constants": {"about": "log₁₀ of rates in s⁻¹ over one saddle at one site, by harmonic transition-state theory. Each takes its method's energies, and r²SCAN+rVV10's quantum vibrations of the atoms that the zero-point terms cover, with those under 50 cm⁻¹ raised to that. The spread is that of the methods with dispersion. It isn't the whole error, since tunnelling, other paths, anharmonic motion and the other atoms' entropy are left out. None is given where a barrier is too low for the theory, or from a molecule that the method binds by under 3kT. They haven't been checked against measurements, and aren't rates of growth or etching.", "tables": [{"of": "From intermediate 2 over saddle 3. The molecule can desorb instead, so this doesn't rank gases by how readily they react. In HSE06-D3(BJ) another saddle or minimum gives a larger rise, so there the step is probably slower. The products lie above this saddle, so the whole step can be far slower.", "rates": [{"celsius": 100, "log10_per_second": {"r²SCAN+rVV10": 1.9, "HSE06-D3(BJ)": 2.4, "rev-vdW-DF2": 3.1, "RPBE": 3.2, "ωB97M-V": 0.2}, "spread_in_decades": 2.9}, {"celsius": 200, "log10_per_second": {"r²SCAN+rVV10": 4.0, "HSE06-D3(BJ)": 4.4, "rev-vdW-DF2": 5.0, "RPBE": 5.1, "ωB97M-V": 2.7}, "spread_in_decades": 2.3}, {"celsius": 300, "log10_per_second": {"r²SCAN+rVV10": 5.4, "HSE06-D3(BJ)": 5.8, "rev-vdW-DF2": 6.2, "RPBE": 6.3, "ωB97M-V": 4.3}, "spread_in_decades": 1.9}, {"celsius": 400, "log10_per_second": {"r²SCAN+rVV10": 6.4, "HSE06-D3(BJ)": 6.7, "rev-vdW-DF2": 7.1, "RPBE": 7.1, "ωB97M-V": 5.5}, "spread_in_decades": 1.6}]}, {"of": "Backwards from intermediate 4 over saddle 3.", "rates": [{"celsius": 100, "log10_per_second": {"r²SCAN+rVV10": -0.6, "HSE06-D3(BJ)": -1.3, "rev-vdW-DF2": 0.7, "RPBE": 2.9, "ωB97M-V": -2.4}, "spread_in_decades": 3.1}, {"celsius": 200, "log10_per_second": {"r²SCAN+rVV10": 2.1, "HSE06-D3(BJ)": 1.6, "rev-vdW-DF2": 3.1, "RPBE": 4.9, "ωB97M-V": 0.7}, "spread_in_decades": 2.4}, {"celsius": 300, "log10_per_second": {"r²SCAN+rVV10": 3.9, "HSE06-D3(BJ)": 3.5, "rev-vdW-DF2": 4.7, "RPBE": 6.2, "ωB97M-V": 2.8}, "spread_in_decades": 1.9}, {"celsius": 400, "log10_per_second": {"r²SCAN+rVV10": 5.2, "HSE06-D3(BJ)": 4.8, "rev-vdW-DF2": 5.9, "RPBE": 7.1, "ωB97M-V": 4.2}, "spread_in_decades": 1.7}]}]}, "notes": ["Where two minima follow each other on the path, the saddle between them wasn't located. They can differ in conformation or in bonding.", "A separate search over sites and conformers found no product of this equation alone that lies more than 0.05 eV below this path's."], "states": {"about": "All of these are r²SCAN+rVV10's, unless a key names another method. An atom's number is its place in the cell, and a bonded neighbour is any atom within about 1.3 times the sum of the covalent radii, which at a saddle can be a mere contact. Energies count from the surface before the step, with any arriving gas far away. An imaginary wavenumber is from DFT's curvature along a direction that the optimiser's model gave, so its size is a lower limit. Stiff vibrations are the harmonic ones above 1300 cm⁻¹, of the atoms around the reacting bonds alone. A slab's gap and edges are those of the whole thin slab at its k-points, surface states and underside included, so they aren't the material's own. Where a molecule has no bound empty level, its LUMO is a state of its box. The dipole is the whole cell's, and is positive where its positive end is on top.", "in_order": [{"state": "the surface before the step", "is": "a minimum", "lengths_Å": {"O115–H121": 0.96}, "stiff_vibrations_per_cm": [3806], "bonded_neighbours_Å": {"O110": "Zr97 2.08, Zr101 2.22, Zr105 2.27", "O115": "H121 0.96, Zr92 2.22, Zr105 2.22", "H121": "O115 0.96"}, "bader_charges_e": {"O110": -1.35, "O115": -1.28, "H121": 0.57}, "gap_eV": {"r²SCAN+rVV10": 4.43, "HSE06-D3(BJ)": 5.56}, "band_edges_from_the_vacuum_eV": {"r²SCAN+rVV10": {"highest_filled": -6.52, "lowest_empty": -2.09}, "HSE06-D3(BJ)": {"highest_filled": -7.22, "lowest_empty": -1.67}}, "dipole_e_Å": 0.0}, {"state": "the arriving gas", "is": "a molecule of ZrBr₄", "lengths_Å": {"Zr127–Br128": 2.47}, "bonded_neighbours_Å": {"Zr127": "Br129 2.47, Br131 2.47, Br130 2.47, Br128 2.47", "Br128": "Zr127 2.47"}, "bader_charges_e": {"Zr127": 2.18, "Br128": -0.55}, "homo_lumo_gap_eV": {"r²SCAN+rVV10": 4.49, "HSE06-D3(BJ)": 5.26}}, {"state": "the path's start", "is": "a minimum", "energy_eV": -3.1, "lengths_Å": {"H121–Br128": 2.3, "Zr127–O110": 2.06, "O115–H121": 0.97, "Zr127–Br128": 2.63}, "other_bonds_since_the_reactants": "Zr91–O118, Zr101–Br130, Zr105–Br131 and O119–Zr127 formed, and Zr103–O119 parted"}, {"state": "intermediate 1", "is": "a minimum", "energy_eV": -3.1, "lengths_Å": {"H121–Br128": 2.3, "Zr127–O110": 2.06, "O115–H121": 0.97, "Zr127–Br128": 2.63}, "stiff_vibrations_per_cm": [3592], "bonded_neighbours_Å": {"O110": "Zr127 2.06, Zr97 2.12, Zr101 2.43, Zr105 2.68", "O115": "H121 0.97, Zr92 2.11, Zr105 2.18", "H121": "O115 0.97", "Zr127": "O110 2.06, O119 2.11, Br129 2.57, Br128 2.63, Br130 2.68, Br131 2.70", "Br128": "Zr127 2.63"}, "bader_charges_e": {"O110": -1.33, "O115": -1.31, "H121": 0.6, "Zr127": 2.42, "Br128": -0.65}, "gap_eV": {"r²SCAN+rVV10": 3.58, "HSE06-D3(BJ)": 4.41}, "dipole_e_Å": -0.85, "other_bonds_since_the_reactants": "Zr91–O118, Zr101–Br130, Zr105–Br131 and O119–Zr127 formed, and Zr103–O119 parted"}, {"state": "saddle 1", "is": "a saddle", "energy_eV": -3.1, "lengths_Å": {"H121–Br128": 2.28, "Zr127–O110": 2.07, "O115–H121": 0.97, "Zr127–Br128": 2.63}, "angles_deg": {"O115–H121–Br128": 154, "Zr127–Br128–H121": 76, "Br128–Zr127–O110": 98}, "imaginary_wavenumber_per_cm": 67, "stiff_vibrations_per_cm": [3576], "bonded_neighbours_Å": {"O110": "Zr127 2.07, Zr97 2.12, Zr101 2.44, Zr105 2.63", "O115": "H121 0.97, Zr92 2.11, Zr105 2.18", "H121": "O115 0.97", "Zr127": "O110 2.07, O119 2.11, Br129 2.57, Br128 2.63, Br130 2.68, Br131 2.70", "Br128": "Zr127 2.63"}, "bader_charges_e": {"O110": -1.33, "O115": -1.31, "H121": 0.6, "Zr127": 2.42, "Br128": -0.65}, "gap_eV": {"r²SCAN+rVV10": 3.55, "HSE06-D3(BJ)": 4.38}, "dipole_e_Å": -0.86, "other_bonds_since_the_reactants": "Zr91–O118, Zr101–Br130, Zr105–Br131 and O119–Zr127 formed, and Zr103–O119 parted"}, {"state": "intermediate 2", "is": "a minimum", "energy_eV": -3.12, "lengths_Å": {"H121–Br128": 2.25, "Zr127–O110": 2.09, "O115–H121": 0.97, "Zr127–Br128": 2.63}, "stiff_vibrations_per_cm": [3553], "bonded_neighbours_Å": {"O110": "Zr127 2.09, Zr97 2.14, Zr101 2.45, Zr105 2.54", "O115": "H121 0.97, Zr92 2.10, Zr105 2.18", "H121": "O115 0.97", "Zr127": "O110 2.09, O119 2.11, Br129 2.56, Br128 2.63, Br130 2.68, Br131 2.70", "Br128": "Zr127 2.63"}, "bader_charges_e": {"O110": -1.34, "O115": -1.31, "H121": 0.6, "Zr127": 2.42, "Br128": -0.64}, "gap_eV": {"r²SCAN+rVV10": 3.49, "HSE06-D3(BJ)": 4.32}, "dipole_e_Å": -0.89, "other_bonds_since_the_reactants": "Zr91–O118, Zr101–Br130, Zr105–Br131 and O119–Zr127 formed, and Zr103–O119 and Zr105–O118 parted"}, {"state": "saddle 2", "is": "a saddle", "energy_eV": -2.99, "lengths_Å": {"H121–Br128": 3.23, "Zr127–O110": 2.11, "O115–H121": 0.96, "Zr127–Br128": 2.63}, "angles_deg": {"O115–H121–Br128": 79, "Zr127–Br128–H121": 65, "Br128–Zr127–O110": 109}, "imaginary_wavenumber_per_cm": 36, "stiff_vibrations_per_cm": [3805], "bonded_neighbours_Å": {"O110": "Zr127 2.11, Zr97 2.16, Zr105 2.41, Zr101 2.42", "O115": "H121 0.96, Zr92 2.17, Zr105 2.24", "H121": "O115 0.96", "Zr127": "O110 2.11, O119 2.11, Br129 2.55, Br128 2.63, Br131 2.71, Br130 2.79", "Br128": "Zr127 2.63"}, "bader_charges_e": {"O110": -1.34, "O115": -1.29, "H121": 0.58, "Zr127": 2.42, "Br128": -0.64}, "gap_eV": {"r²SCAN+rVV10": 3.28, "HSE06-D3(BJ)": 4.1}, "dipole_e_Å": -0.97, "other_bonds_since_the_reactants": "Zr91–O118, Zr101–Br130, Zr105–Br131 and O119–Zr127 formed, and Zr103–O119 and Zr105–O118 parted"}, {"state": "intermediate 3", "is": "a minimum", "energy_eV": -3.06, "lengths_Å": {"H121–Br128": 3.51, "Zr127–O110": 2.12, "O115–H121": 0.97, "Zr127–Br128": 2.76}, "other_bonds_since_the_reactants": "Zr91–O118, Zr100–Br128, Zr101–Br130, Zr105–Br131, O115–Zr127 and O119–Zr127 formed, and Zr103–O119 and Zr105–O118 parted"}, {"state": "saddle 3", "is": "a saddle", "energy_eV": -2.33, "lengths_Å": {"H121–Br128": 1.94, "Zr127–O110": 2.13, "O115–H121": 1.03, "Zr127–Br128": 3.62}, "angles_deg": {"O115–H121–Br128": 159, "Zr127–Br128–H121": 44, "Br128–Zr127–O110": 123}, "imaginary_wavenumber_per_cm": 34, "stiff_vibrations_per_cm": [2470], "bonded_neighbours_Å": {"O110": "Zr127 2.13, Zr97 2.19, Zr101 2.33, Zr105 2.33", "O115": "H121 1.03, Zr127 2.23, Zr92 2.28, Zr105 2.30", "H121": "O115 1.03", "Zr127": "O119 2.07, O110 2.13, O115 2.23, Br129 2.53, Br131 2.63, Br130 2.74", "Br128": "none"}, "bader_charges_e": {"O110": -1.34, "O115": -1.35, "H121": 0.57, "Zr127": 2.46, "Br128": -0.69}, "gap_eV": {"r²SCAN+rVV10": 2.63, "HSE06-D3(BJ)": 3.39}, "dipole_e_Å": -1.24, "other_bonds_since_the_reactants": "Zr91–O118, Zr101–Br130, Zr105–Br131, O115–Zr127 and O119–Zr127 formed, and Zr103–O119 and Zr105–O118 parted"}, {"state": "intermediate 4", "is": "a minimum", "energy_eV": -3.33, "lengths_Å": {"H121–Br128": 2.4, "Zr127–O110": 2.01, "O115–H121": 0.99, "Zr127–Br128": 4.97}, "stiff_vibrations_per_cm": [3299], "bonded_neighbours_Å": {"O110": "Zr127 2.01, Zr97 2.21, Zr105 2.32, Zr101 2.44", "O115": "H121 0.99, Zr127 2.28, Zr105 2.32, Zr92 2.34", "H121": "O115 0.99", "Zr127": "O110 2.01, O119 2.09, O115 2.28, Br129 2.56, Br131 2.62, Br130 2.72", "Br128": "Zr102 2.74"}, "bader_charges_e": {"O110": -1.32, "O115": -1.33, "H121": 0.6, "Zr127": 2.46, "Br128": -0.69}, "gap_eV": {"r²SCAN+rVV10": 3.05, "HSE06-D3(BJ)": 3.86}, "dipole_e_Å": -0.87, "other_bonds_since_the_reactants": "Zr91–O118, Zr101–Br130, Zr102–Br128, Zr105–Br131, O115–Zr127 and O119–Zr127 formed, and Zr103–O119 and Zr105–O118 parted"}, {"state": "saddle 4", "is": "a saddle", "energy_eV": -2.58, "lengths_Å": {"H121–Br128": 1.44, "Zr127–O110": 2.1, "O115–H121": 2.22, "Zr127–Br128": 4.8}, "angles_deg": {"O115–H121–Br128": 152, "Zr127–Br128–H121": 8, "Br128–Zr127–O110": 111}, "imaginary_wavenumber_per_cm": 168, "stiff_vibrations_per_cm": [2367], "bonded_neighbours_Å": {"O110": "Zr127 2.10, Zr97 2.17, Zr101 2.32, Zr105 2.33", "O115": "Zr127 2.02, Zr92 2.20, Zr105 2.25", "H121": "Br128 1.44", "Zr127": "O115 2.02, O119 2.09, O110 2.10, Br129 2.57, Br131 2.64, Br130 2.85", "Br128": "H121 1.44, Zr102 3.07"}, "bader_charges_e": {"O110": -1.34, "O115": -1.31, "H121": 0.22, "Zr127": 2.46, "Br128": -0.2}, "gap_eV": {"r²SCAN+rVV10": 3.69, "HSE06-D3(BJ)": 4.52}, "dipole_e_Å": -0.74, "other_bonds_since_the_reactants": "Zr91–O118, Zr101–Br130, Zr102–Br128, Zr105–Br131, O115–Zr127 and O119–Zr127 formed, and Zr103–O119 and Zr105–O118 parted"}, {"state": "the path's end", "is": "a minimum", "energy_eV": -2.66, "lengths_Å": {"H121–Br128": 1.47, "Zr127–O110": 2.11, "O115–H121": 2.96, "Zr127–Br128": 4.93}, "stiff_vibrations_per_cm": [2053], "bonded_neighbours_Å": {"O110": "Zr127 2.11, Zr97 2.17, Zr101 2.30, Zr105 2.33", "O115": "Zr127 2.00, Zr92 2.18, Zr105 2.26", "H121": "Br128 1.47", "Zr127": "O115 2.00, O119 2.08, O110 2.11, Br129 2.57, Br131 2.69, Br130 2.82", "Br128": "H121 1.47, Zr102 3.04"}, "bader_charges_e": {"O110": -1.34, "O115": -1.3, "H121": 0.23, "Zr127": 2.46, "Br128": -0.26}, "gap_eV": {"r²SCAN+rVV10": 3.76, "HSE06-D3(BJ)": 4.59}, "dipole_e_Å": -0.72, "other_bonds_since_the_reactants": "Zr91–O118, Zr101–Br130, Zr102–Br128, Zr105–Br131, O115–Zr127 and O119–Zr127 formed, and Zr103–O119 and Zr105–O118 parted"}, {"state": "the surface after the step", "is": "a minimum", "lengths_Å": {"Zr127–O110": 2.12}, "bonded_neighbours_Å": {"O110": "Zr127 2.12, Zr97 2.16, Zr101 2.30, Zr105 2.35", "O115": "Zr127 2.00, Zr92 2.15, Zr105 2.26", "Zr127": "O115 2.00, O119 2.10, O110 2.12, Br129 2.57, Br131 2.64, Br130 2.86"}, "bader_charges_e": {"O110": -1.34, "O115": -1.29, "Zr127": 2.46}, "gap_eV": {"r²SCAN+rVV10": 3.68, "HSE06-D3(BJ)": 4.51}, "band_edges_from_the_vacuum_eV": {"r²SCAN+rVV10": {"highest_filled": -7.17, "lowest_empty": -3.49}, "HSE06-D3(BJ)": {"highest_filled": -7.69, "lowest_empty": -3.18}}, "dipole_e_Å": -0.79, "other_bonds_since_the_reactants": "Zr91–O118, Zr101–Br130, Zr105–Br131, O115–Zr127 and O119–Zr127 formed, and Zr103–O119 and Zr105–O118 parted"}, {"state": "the leaving gas", "is": "a molecule of HBr", "lengths_Å": {"H121–Br128": 1.42}, "stiff_vibrations_per_cm": [2636], "bonded_neighbours_Å": {"H121": "Br128 1.42", "Br128": "H121 1.42"}, "bader_charges_e": {"H121": 0.13, "Br128": -0.13}, "homo_lumo_gap_eV": {"r²SCAN+rVV10": 6.8, "HSE06-D3(BJ)": 7.32}}]}, "structures": {"about": "Positions in Å of the reacting groups and the atoms that hold them, with the vacuum along +z. The slab is periodic in its plane, so two bonded atoms may be printed a cell apart. The minima and saddles are r²SCAN+rVV10's.", "the path's start": "Zr92 7.19 -1.89 13.99; Zr97 7.85 2.14 14.28; Zr101 4.62 3.40 14.42; Zr102 3.92 -4.11 14.41; Zr105 4.27 -0.28 14.89; O110 6.06 1.66 15.30; O115 6.07 -1.24 15.66; O119 7.90 3.08 16.32; H121 6.53 -0.99 16.48; Zr127 6.41 1.94 17.32; Br128 8.22 0.06 17.63; Br129 7.15 3.04 19.52; Br130 4.54 3.88 17.23; Br131 4.41 0.22 17.83", "saddle 1": "Zr92 7.20 -1.90 13.99; Zr97 7.85 2.13 14.28; Zr101 4.61 3.39 14.43; Zr102 3.91 -4.10 14.41; Zr105 4.30 -0.27 14.85; O110 6.06 1.64 15.30; O115 6.08 -1.25 15.65; O119 7.89 3.06 16.34; H121 6.54 -0.99 16.47; Zr127 6.40 1.93 17.32; Br128 8.20 0.03 17.66; Br129 7.15 3.00 19.53; Br130 4.57 3.88 17.24; Br131 4.39 0.20 17.81", "saddle 2": "Zr92 7.21 -1.90 13.99; Zr97 7.83 2.12 14.26; Zr101 4.60 3.36 14.47; Zr102 3.89 -4.07 14.42; Zr105 4.33 -0.21 14.76; O110 5.98 1.49 15.16; O115 6.16 -1.09 15.70; O119 7.89 2.73 16.39; H121 5.98 -1.67 16.45; Zr127 6.46 1.40 17.21; Br128 8.60 -0.10 17.52; Br129 6.69 2.05 19.66; Br130 4.86 3.68 17.22; Br131 4.20 0.00 17.71", "saddle 3": "Zr92 7.21 -1.89 14.02; Zr97 7.84 2.10 14.26; Zr101 4.59 3.33 14.49; Zr102 3.90 -4.06 14.44; Zr105 4.28 -0.21 14.70; O110 5.87 1.46 15.02; O115 6.19 -0.88 15.79; O119 7.88 1.98 16.42; H121 6.23 -1.59 16.54; Zr127 6.21 0.95 17.06; Br128 6.72 -2.45 18.21; Br129 7.32 1.16 19.33; Br130 5.02 3.41 17.33; Br131 3.85 -0.03 17.71", "saddle 4": "Zr92 7.17 -1.86 14.07; Zr97 7.84 2.12 14.24; Zr101 4.59 3.33 14.50; Zr102 3.89 -4.07 14.48; Zr105 4.29 -0.21 14.65; O110 5.89 1.46 14.92; O115 6.12 -0.92 15.76; O119 7.87 2.04 16.40; H121 5.10 -2.39 17.08; Zr127 6.29 0.76 16.87; Br128 4.71 -3.74 17.43; Br129 7.94 -0.26 18.55; Br130 5.13 3.32 17.35; Br131 3.95 -0.02 17.83", "the path's end": "Zr92 7.18 -1.86 14.07; Zr97 7.84 2.12 14.24; Zr101 4.59 3.33 14.51; Zr102 3.89 -4.06 14.49; Zr105 4.30 -0.22 14.64; O110 5.89 1.47 14.92; O115 6.15 -0.90 15.73; O119 7.88 2.03 16.40; H121 4.34 -2.36 17.55; Zr127 6.30 0.74 16.86; Br128 4.52 -3.82 17.45; Br129 7.93 -0.24 18.58; Br130 5.07 3.23 17.39; Br131 3.96 -0.18 17.83"}, "run_times": ["search for the step's paths with the learned potential PET-MAD and D3(BJ) (131 atoms): 3,887 s on 16 vCPUs (Intel Xeon).", "first guesses at the step's saddles with the learned potential PET-MAD and D3(BJ) (131 atoms): 560 s on 16 vCPUs (AMD EPYC).", "searches for saddles and their ends with a learned potential, and not DFT, 3 runs (131 atoms): 15 to 124 s each on one shared H100.", "turning groups about their bonds, with no energies: 2 s on 4 vCPUs (AMD EPYC).", "relaxations with a learned potential, and not DFT, 2 runs (129 to 131 atoms): 35 to 39 s each on one shared H100.", "checks of the proposed structures with the learned potential PET-MAD and D3(BJ), 2 runs (131 atoms): 44 to 462 s each on 8 vCPUs (Intel Xeon).", "r²SCAN+rVV10 relaxation in our DFT code, with the learned potential PET-MAD choosing the steps, 10 runs (126 to 131 atoms): 38 to 148 s each on 16 vCPUs (AMD EPYC, Intel Xeon).", "r²SCAN+rVV10 single point in our DFT code, with a search for lower electronic states, 20 runs (126 to 131 atoms): 72 to 287 s each on 16 vCPUs (AMD EPYC, AMD EPYC 9755, Intel Xeon, Intel Xeon 6975P-C).", "r²SCAN+rVV10 relaxation of a molecule in our DFT code, with the learned potential PET-MAD choosing the steps, 2 runs (2 to 5 atoms): 13 to 46 s each on 8 vCPUs (AMD EPYC).", "r²SCAN+rVV10 single point of a molecule in our DFT code, with a search for lower electronic states, 2 runs (2 to 5 atoms): 20 to 69 s each on 8 vCPUs (AMD EPYC).", "r²SCAN+rVV10 search for saddles and their ends in our DFT code, with the learned potential PET-MAD choosing the steps (131 atoms): 8,611 s on 16 vCPUs (Intel Xeon).", "search for the lowest product with the learned potential PET-MAD and D3(BJ) (131 atoms): 651 s on 16 vCPUs (AMD EPYC).", "rev-vdW-DF2 single point of a molecule in our DFT code, with a search for lower electronic states, 2 runs (2 to 5 atoms): 11 to 19 s each on 8 vCPUs (AMD EPYC).", "RPBE single point of a molecule in our DFT code, with a search for lower electronic states, 2 runs (2 to 5 atoms): 9 to 12 s each on 8 vCPUs (AMD EPYC).", "HSE06-D3(BJ) single point of a molecule in our DFT code, with a search for lower electronic states (5 atoms): 17 s on one H100.", "ωB97M-V single point of a molecule in our DFT code, with a search for lower electronic states (5 atoms): 12 s on one H100.", "HSE06-D3(BJ) single point of a molecule in our DFT code, with a search for lower electronic states (2 atoms): 14 s on 8 vCPUs (AMD EPYC).", "ωB97M-V single point of a molecule in our DFT code, with a search for lower electronic states (2 atoms): 28 s on 8 vCPUs (AMD EPYC).", "rev-vdW-DF2 single point in our DFT code, with a search for lower electronic states (126 atoms): 55 s on 16 vCPUs (AMD EPYC).", "RPBE single point in our DFT code, with a search for lower electronic states (126 atoms): 30 s on 16 vCPUs (AMD EPYC).", "HSE06-D3(BJ) single point in our DFT code, with a search for lower electronic states (126 atoms): 22 s on one H200.", "ωB97M-V single point in our DFT code, with a search for lower electronic states (126 atoms): 45 s on one H200.", "rev-vdW-DF2 single points on 9 structures in our DFT code, with a search for lower electronic states (131 atoms): 640 s on 16 vCPUs (AMD EPYC).", "RPBE single points on 9 structures in our DFT code, with a search for lower electronic states (131 atoms): 693 s on 16 vCPUs (Intel Xeon).", "HSE06-D3(BJ) single points on 9 structures in our DFT code, with a search for lower electronic states (131 atoms): 235 s on one H100.", "ωB97M-V single points on 9 structures in our DFT code, with a search for lower electronic states (131 atoms): 393 s on one H100.", "r²SCAN+rVV10 force constants by finite differences in our DFT code, 10 runs (126 to 131 atoms): 362 to 1,069 s each on 16 vCPUs (AMD EPYC, Intel Xeon).", "r²SCAN+rVV10 force constants by finite differences in our DFT code, 2 runs (2 to 5 atoms): 26 to 89 s each on 8 vCPUs (AMD EPYC)."]}